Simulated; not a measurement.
{"formula": "Ir2CrGa", "space_group": "P4/mmm", "property": "plasma frequency and Fermi velocity", "method": {"name": "r²SCAN", "program": "The DFT code and BoltzTraP2 26.3.1", "known_error": "In our tests on 28 metals, its plasma frequencies missed the measured ones by 13% in the median and were mostly too high, most of all in the magnets Fe and FeSn, at 1.7 and 2.6 times the measured."}, "notes": ["BoltzTraP2 interpolated the bands from 525 irreducible k-points. The sums over the Fermi surface are at 300 K, without spin–orbit coupling. The plasma frequency is Drude's, unscreened. All electrons are taken to have one mean free path λ, which isn't calculated. Correlations that make electrons heavier are left out.", "These are the figures of the magnetic order that is given, and can change much with that order.", "The remaining notes are on the crystal's structure and ground state.", "r²SCAN can give a metal moments that are too large, or that the real one lacks, and can choose the wrong order."], "values": {"plasma_frequency_eV": 4.46, "rms_fermi_velocity_1e5_m_per_s": 5.74, "resistivity_times_mean_free_path_1e-16_ohm_m2": 15.5, "lowest_plasma_frequency_eV": 3.89, "highest_plasma_frequency_eV": 4.72, "resistivity_times_mean_free_path_along_best_axis_1e-16_ohm_m2": 15.2, "resistivity_times_mean_free_path_along_worst_axis_1e-16_ohm_m2": 16.2}, "structure": {"cell": {"a": 2.834, "c": 6.829}, "sites": [["Ir", "2g", 0, 0, 0.2544], ["Cr", "1c", 0.5, 0.5, 0], ["Ga", "1d", 0.5, 0.5, 0.5]], "relaxed_in": "r²SCAN", "starting_structure": "a calculated one from the Alexandria database"}, "ground_state": {"method": "r²SCAN", "program": "dft", "energy_above_hull_meV_per_atom": 0, "magnetic_order": "antiferromagnetic"}, "notes_on_the_results": {"notes": ["The plasma frequency is 4.72 eV in the ab plane and 3.89 along c, with a root mean square of 4.46. On their own k-mesh, these sums have 0.32 states per eV and atom at the Fermi level.", "The resistivity times λ is 15.2 × 10⁻¹⁶ Ω m² in the ab plane and 16.2 along c, with a harmonic mean of 15.5."]}, "run_times": {"this_property": ["r²SCAN single point with band energies, 5 runs (8 atoms, 800 k-points, spin-polarised): from 12 s (bands at 180 k-points) to 35 s (bands at 320 k-points) on 16 vCPUs, summing to 1.8 min.", "BoltzTraP2, band interpolation and Boltzmann transport, 3 runs (8 atoms): from 10 s (18 bands, 87 irreducible k-points) to 16 s (20 bands, 525 irreducible k-points) on 4 vCPUs (Intel Xeon), summing to 42 s.", "Together these used 32 vCPU-minutes."]}}